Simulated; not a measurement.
{"formula": "HfSi", "space_group": "Pnma", "property": "the formation energy and the cohesive energy", "method": {"name": "the RPA on formation and cohesion, starting from the crystal as relaxed in r²SCAN", "program": "VASP 6.6.1", "as_run": ["VASP calculated the energy by the RPA, with exact exchange, on r²SCAN's orbitals, for the structure that r²SCAN relaxed, and moved no atom."], "by_quantity": ["formation energy, cohesive energy: RPA"], "in_general": "Exact exchange plus correlation in the random-phase approximation (RPA), on r²SCAN's orbitals, for the relaxed crystal, its elements and most free atoms, without vibrations. It takes metals and magnets. In our tests it missed 41 measured formation enthalpies by 0.05 eV per atom on average, and r²SCAN by 0.07. Twelve light insulators' cohesive energies were 0.1 to 0.4 eV per atom below the measurements in Goldzak et al. (2022). VASP gives the exchange and correlation energies. In a second check, our DFT code repeats them for the crystal and most elements, but no free atom. Our own scripts combine and extrapolate runs with several cutoffs, k-meshes, boxes and frozen cores.", "caveats": ["The error is judged from the changes with the k-mesh and from tests against a second program. The cohesive energy's error also has an allowance for the free atoms, which is largest, and partly a guess, for an open d shell. Both errors leave out the RPA's own error.", "The RPA's orbitals, r²SCAN's and not PBEsol's, were chosen here partly because they matched measured energies and volumes slightly better, in tests that may have included this crystal."]}, "notes": ["VASP calculated the energy by the RPA, with exact exchange, on r²SCAN's orbitals, for the structure that r²SCAN relaxed, and moved no atom.", "The error is judged from the changes with the k-mesh and from tests against a second program. The cohesive energy's error also has an allowance for the free atoms, which is largest, and partly a guess, for an open d shell. Both errors leave out the RPA's own error. The calculations went as far as 48 k-points for HfSi."], "values": {"formation_energy_by_the_RPA_in_eV_per_atom": -0.74, "cohesive_energy_by_the_RPA_in_eV_per_atom": 6.15}, "structure": {"cell": {"a": 6.868, "b": 3.772, "c": 5.226}, "sites": [["Hf", "4c", 0.1755, 0.25, 0.1257], ["Si", "4c", 0.043, 0.25, 0.6392]], "relaxed_in": "r²SCAN", "starting_structure": "a measured one from the Crystallography Open Database"}, "notes_on_the_results": {"notes": ["Formation energy by the RPA: −0.74 ± 0.03 eV per atom, from hcp Hf (space group P6_3/mmc) and Si (space group Fd-3m), whose energies were found beforehand. Solid Hf and Si are as r²SCAN+rVV10 relaxed them.", "r²SCAN itself gives a formation energy of −0.857 eV per atom.", "Cohesive energy by the RPA: 6.15 ± 0.14 eV per atom, from free atoms, without zero-point motion. For comparison, it gives 6.3 ± 0.3 for hcp Hf and 4.46 for Si, in eV per atom.", "r²SCAN itself gives a cohesive energy of 6.37 eV per atom. On the same structure as the RPA, exact exchange alone gives 3.4 eV per atom. All of these leave out spin–orbit coupling, which lowers a free atom of Hf, whose shell is open. That alone would make a measured cohesive energy lower."], "on_the_method": {"uncertainty_of_the_calculation": {"formation energy": "0.03 eV per atom", "cohesive energy": "0.14 eV per atom"}}}, "run_times": {"this_calculation": ["Choice of k-meshes: 1 s on 4 vCPUs (Intel Xeon).", "VASP, r²SCAN ground state (8 atoms, 2,592 k-points): 6.0 min on 16 vCPUs (AMD EPYC).", "VASP, RPA@r²SCAN total energy with its ground state (8 atoms, 8 k-points, 400 eV cutoff, all bands, 267 eV response cutoff): 12 min on 32 vCPUs (Intel Xeon).", "VASP, EXX@r²SCAN energy with its ground state, 2 runs (8 atoms, 16 k-points): 1.7 to 2.1 min each on 16 vCPUs (AMD EPYC).", "VASP, RPA@r²SCAN total energy at reduced cutoffs with its ground state (8 atoms, 8 k-points, 320 eV cutoff, bands to 212 eV, 144 eV response cutoff): 2.8 min on 16 vCPUs (AMD EPYC).", "VASP, RPA@r²SCAN total energy at reduced cutoffs with its ground state, 2 runs (8 atoms, 320 eV cutoff, bands to 212 eV, 144 eV response cutoff): 4.8 min (24 k-points) and 12 min (48 k-points) on 32 vCPUs (AMD EPYC).", "Together these used 19 vCPU-hours."]}}